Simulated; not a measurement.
{"formula": "GaNb2F11", "space_group": "Ibam", "property": "orbital make-up of the electronic states", "method": {"name": "r²SCAN, with Löwdin's projections of the states", "program": "our DFT code", "known_error": "In our tests on 61 crystals, our DFT code and VASP agreed within 0.05 eV on a centre and 1 point on a share nine times in ten, but another choice of orbitals often changes a share by 10 to 60% of itself, and typically moves a centre by 0.1 eV, or by 0.3 for an early metal's d and 0.7 for a metal's p."}, "notes": ["Our DFT code projects the states on free atoms' orbitals, made orthogonal by Löwdin's method, and our own script averages over energy, so counts and shares are approximate.", "A shell's centre is the mean energy of the middle 80% of its filled states, over all its element's atoms, and its marks are the means around their 10% and 90% points. Its count includes its share of the bonds, so a formally empty shell has one too.", "What a shell has below the lowest energy that is counted, as in the 2s bands of N, O and F, is left out, so its count can be short.", "Energies are from the valence-band top, and states are counted down to −12 eV, or −17 for Ga 4s. A shell may have gaps between its marks, so its centre is a mean and needn't be a level. Weight in a distant band can pull a mark far out, and the centre too.", "The shares of the highest filled and the lowest empty state are means over any states that are degenerate with them. Those within 0.3 eV can differ, since a flatter band nearby can outweigh that state.", "The rest of the states lies in shells that aren't named, such as most elements' outer s, or in no orbital, as between the atoms. Most metals' empty p shells aren't projected on, so their neighbours' counts and shares take in part of that weight.", "The remaining notes are on the crystal's structure and ground state.", "The gap of a halide in r²SCAN is typically 25 to 35% too narrow, by our tests."], "structure": {"cell": {"a": 7.945, "b": 10.219, "c": 11.53}, "sites": [["Ga", "4a", 0, 0, 0.25], ["Nb", "8j", 0.1113, 0.3154, 0], ["F", "4d", 0.5, 0, 0], ["F", "8j", 0.1316, 0.7095, 0], ["F", "16k", 0.1008, 0.1823, 0.1142], ["F", "16k", 0.2358, 0.402, 0.1158]], "relaxed_in": "r²SCAN", "starting_structure": "a calculated one from the Alexandria database"}, "values": {"filled_shells": {"Ga 4s": {"electrons_per_atom": 1.9, "centre_eV": -0.74, "lower_mark_eV": -5.3, "upper_mark_eV": -0.1}, "Ga 4p": {"electrons_per_atom": 0.3, "centre_eV": -4.79, "lower_mark_eV": -6.2, "upper_mark_eV": -3.4}, "Nb 4d": {"electrons_per_atom": 2.2, "centre_eV": -5.77, "lower_mark_eV": -6.8, "upper_mark_eV": -4.3}, "F 2p": {"electrons_per_atom": 5.5, "centre_eV": -4.07, "lower_mark_eV": -6.1, "upper_mark_eV": -2.7}}, "shares_within_0.3_eV_of_the_valence_band_top_percent": {"Ga 4s": 76, "F 2p": 15, "Nb 4d": 5, "the rest": 4}, "shares_within_0.3_eV_of_the_conduction_band_bottom_percent": {"Nb 4d": 71, "F 2p": 21, "Ga 4p": 1, "the rest": 6}, "shares_of_the_highest_filled_state_percent": {"Ga 4s": 74, "F 2p": 19, "Nb 4d": 4, "the rest": 3}, "shares_of_the_lowest_empty_state_percent": {"Nb 4d": 70, "F 2p": 19, "the rest": 10}}, "ground_state": {"method": "r²SCAN", "program": "our DFT code", "energy_above_hull_meV_per_atom": 69, "magnetic_order": "none"}, "run_times": {"this_property": ["Our DFT code, r²SCAN single point with density of states (28 atoms, 4×4×4 k-mesh, 9×9×9 k-mesh for the density of states): 65 s on 16 vCPUs (AMD EPYC)."]}}